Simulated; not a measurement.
{"formula": "Y3Fe7B2", "space_group": "R-3m", "property": "magnetic ground state among collinear orders", "method": {"name": "r²SCAN", "program": "dft", "known_error": "On metals of V to Ni other than oxides and halides in our tests, it told rightly whether a magnet has a net moment or is an antiferromagnet in 82 of 96, made strong magnets' net moments 14% too large on average, and gave moments to 13 of 22 that have no magnetic order. Its competing phases and elements may have used any of our builds. Put on one zero, their energies agreed within 0.13 meV per atom in nine of ten, but about one magnetic run in fifty ended in another state."}, "notes": ["The moments are spins alone, and a site's is that within a sphere whose radius is about 0.4 of its atom's shortest bond.", "A label such as Y2 counts that element's sites, in the structure's order.", "r²SCAN puts the magnetic metals Cr, Fe and Co too low in energy beside many of their compounds, so one that has been made can seem unstable, most of all where that element is among its competing phases.", "Plain r²SCAN's moments in the antiferromagnetic metals that we tested were about right where the measured ones are large, but 1 to 2 μB too high where those are about 2 μB or less. Plain r²SCAN also gives moments, small or large, to many metals that have no magnetic order."], "caution": "Some of these results are doubtful; see the notes after them.", "values": {"magnetic_order": "antiferromagnetic", "kind_of_order_is_decided_in_this_method": false, "net_moment_μB_per_formula_unit": 0.0, "site_moments_μB": {"Y2": [0.5, -0.5], "Fe1": [2.64, -2.64], "Fe2": [2.4, -2.4]}, "list_of_orders": [{"order": "the ground state's order (spins opposed in none of the Fe2–Fe2 pairs at 2.55 Å, none of the Fe1–Fe2 pairs at 2.60 Å, none of the Fe2–Fe2 pairs at 2.62 Å and all at 3.03 Å)", "energy_meV_per_magnetic_atom": -1.2}, {"order": "parallel spins", "energy_meV_per_magnetic_atom": 0}, {"order": "spins opposed in none of the Fe2–Fe2 pairs at 2.55 Å, half of the Fe1–Fe2 pairs at 2.60 Å, none of the Fe2–Fe2 pairs at 2.62 Å and all at 3.03 Å", "energy_meV_per_magnetic_atom": 90}]}, "structure": {"cell": {"a": 5.199, "c": 21.851}, "sites": [["Y", "3a", 0, 0, 0], ["Y", "6c", 0, 0, 0.1429], ["Fe", "3b", 0, 0, 0.5], ["Fe", "18h", 0.1643, 0.8357, 0.4019], ["B", "6c", 0, 0, 0.3317]], "relaxed_in": "r²SCAN", "starting_structure": "a calculated one from the Alexandria database"}, "ground_state": {"method": "r²SCAN", "program": "dft", "energy_above_hull_meV_per_atom": 52}, "notes_on_the_results": {"notes": ["By their coarse meshes of k-points, the list's energies can be several meV off.", "The magnetic order is undecided, since the lowest states are too close to rank with confidence. One of them has a net moment of 13.1 μB per formula unit, and the values are for another. Spins are parallel out to 2.64 Å, and opposed in all of the Fe2–Fe2 pairs at 3.00 Å and in all at 3.97 Å. The spins form (001) layers 2.1 to 3.0 Å apart, three up and three down.", "This is the lowest state found from 25 collinear starts. The list's distances and energies, per Fe, are from rougher runs with fewer k-points, on the structure relaxed from parallel spins. With the two compared states relaxed and with the full k-points, this state lies 2.7 meV per Fe below parallel spins. The list leaves out further states, from +113 up."]}}